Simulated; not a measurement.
{"fragment": "ZnF2", "formula": "ZnF2", "face": "Pt(111)", "about": "Part of a network of reactions for the thermal atomic layer deposition of Pt on itself. The slab was cut from the crystal at rev-vdW-DF2's lattice (a = 3.954 Å), and is 6.8 Å thick, with its lowest 50% of atoms held. In rev-vdW-DF2's tests of this slab with Cl, CO and an adatom, a finer k-mesh than the energies' moved an energy of adsorption by up to 0.02 eV (1.5%), a wider cell (where the site was the same) by 0.03 eV (1.7%), and more held layers by 0.04 eV (2.7%), where the percentages are of those energies' mean size.", "method": "Plane-wave PAW DFT. rev-vdW-DF2 made the structures and vibrations, from starts that learned potentials proposed, and r²SCAN+rVV10, optB88-vdW and RPBE are single points on those structures. optB88-vdW is close kin to rev-vdW-DF2, so their agreement shows little, and RPBE has no dispersion, so it binds large fragments too weakly. A star marks what is adsorbed. Each fragment is alone in its cell on a clean face, where a film that grows is crowded and rough. Energies are electronic, with no zero-point energy unless they say so. The slab is Pt76, with its lowest 38 atoms held, in a cell of 1.29 nm² by 22.5 Å, with a dipole correction. Its k-mesh is 2×2 shifted for structures and 3×3 shifted for energies, which are extrapolated from a Gaussian smearing of 0.2 eV. Each energy had a search for lower electronic states. rev-vdW-DF2's also tested for a magnet, and the other methods have spin only where it found one. Free molecules and solids were relaxed in rev-vdW-DF2 too, in cells and meshes of their own, and each method has one cutoff for them and the slab. Atoms count as bonded within 1.22 times the sum of their covalent radii plus 0.1 Å, and hollows of different stacking aren't told apart. Wavenumbers are with the slab held still, so by the reduced mass the stretch of a bond to one of its atoms is too low, by up to about half where that atom is much the lighter.", "search": "The learned potential PET-MAD relaxed 112 starts, which were made by docking it at random sites. It then tried 64 changes to the lowest. Another learned potential relaxed 144 more starts. DFT relaxed 5 of the proposed structures.", "known_errors": ["Against 9 binding energies of H, O and small molecules on Ru, Rh and Ir, derived from measurements, the mean absolute error was 0.33 eV (29% of the mean size) in rev-vdW-DF2, 0.49 (43%) in r²SCAN+rVV10, 0.33 (29%) in optB88-vdW and 0.29 (25%) in RPBE. In rev-vdW-DF2, all of them were too strong. RPBE's error is mostly that of NH₃ and two alkanes, which it binds too weakly or not at all. In rev-vdW-DF2, 7 differences between them of over 0.2 eV (0.61 on average) were 25% off, and 100% had the right sign. So rev-vdW-DF2 missed our pass mark (0.2 eV and 25%, with differences under 50% off and 85% right in sign). Trends between faces are barely tested. No measured case had a halogen, a precursor or a large ligand, or was on Mo or a compound.", "In all 26 whole reactions that were checked against tabulated enthalpies (of metal halides, carbonyls and RuO₄), all four methods put the way from the gaseous precursor to the film too far uphill, by a mean 1.6 to 1.9 eV a molecule (47% to 57% of the mean size). Their spread doesn't show this error, and how it's shared among the steps is unknown.", "A random 75 early fragments were searched again, about three times as hard and from another seed. In rev-vdW-DF2 that found a state over 0.1 eV lower (3% of a mean formation energy) in 6 of them, by at most 0.8 eV. The larger ones among them had had about 50 to 65 starts on PET-MAD, where later ones have 112."], "adsorption_energy_eV": {"reaction": "ZnF2(g) → ZnF2*", "rev-vdW-DF2": -1.07, "r²SCAN+rVV10": -1.49, "optB88-vdW": -1.12, "RPBE": -0.42, "range": "1.07 eV, 104% of their mean size (0.42 eV without RPBE)", "signs": "agree"}, "formation_energy_eV": {"reaction": "Zn(solid) + 2 HF(g) → ZnF2* + H2(g)", "rev-vdW-DF2": -0.65, "r²SCAN+rVV10": -0.91, "optB88-vdW": -0.81, "RPBE": -0.26, "range": "0.65 eV, 99% of their mean size (0.26 eV without RPBE)", "signs": "agree"}, "desorption": {"about": "Whole, by detailed balance with an ideal gas, assuming that every collision sticks with no barrier, on 15 sites a nm². It may react sooner. The adsorbate's atoms vibrate harmonically on a rigid slab, with imaginary modes and those under 50 cm⁻¹ raised to that, which understates the entropy of what is loosely bound.", "°C": [200, 300, 400], "rev-vdW-DF2_zero_point_change_on_adsorbing_eV": 0.0, "free_energy_of_adsorption_at_10_Pa_eV": {"rev-vdW-DF2": [-0.01, 0.21, 0.42], "r²SCAN+rVV10": [-0.43, -0.22, -0.01], "optB88-vdW": [-0.05, 0.16, 0.37], "RPBE": [0.65, 0.86, 1.07]}, "log10_rate_constant_per_s": {"rev-vdW-DF2": [3.8, 5.7, 7.0], "r²SCAN+rVV10": [-0.7, 2.0, 3.8], "optB88-vdW": [3.3, 5.2, 6.6], "RPBE": [10.8, 11.4, 11.8], "range": [11.5, 9.4, 8.0], "range_without_RPBE": [4.5, 3.7, 3.2]}}, "in_rev-vdW-DF2": {"bonded": "Zn to 2 Pt; F to 1 Pt", "bonds_to_the_slab_Å": {"Zn1–Pt(s)": [2.61, 2.61], "F3–Pt(s)": [2.16]}, "own_bonds_Å": {"Zn1–F2": 1.78, "Zn1–F3": 1.97}, "bader_charge_e": -0.2, "bader_charges_e": {"Zn1": 1.1, "F2": -0.67, "F3": -0.63}, "work_function_eV": {"clean": 5.95, "with_it": 6.74}, "d_band_centre_of_the_bonded_atoms_when_clean_eV": -2.18, "largest_move_of_a_slab_atom_Å": 0.07, "wavenumbers_cm-1": "43 48 52 73 109 133 284 353 605", "structure_Å": "Zn1 0.00 0.00 2.18; F2 0.66 -0.86 3.60; F3 -1.18 1.58 2.18; Pt(s) -0.98 -1.05 0.01; Pt(s) 1.29 0.64 0.01; Pt(s) -1.33 1.79 0.04"}, "run_times": ["a search for a fragment's poses with the learned potential PET-MAD (79 atoms): 387 s on 16 vCPUs (Intel Xeon).", "relaxations with a learned potential, and not DFT (79 atoms): 19 s on one shared H100.", "rev-vdW-DF2 relaxation of a slab, 6 runs (76 to 79 atoms): 84 to 457 s each on 16 vCPUs (AMD EPYC, Intel Xeon).", "rev-vdW-DF2 single point on a slab, with a search for lower electronic states, 3 runs (76 to 79 atoms): 46 to 1,209 s each on 16 vCPUs (AMD EPYC, Intel Xeon).", "r²SCAN+rVV10 single point on a slab, with a search for lower electronic states, 2 runs (76 to 79 atoms): 208 to 705 s each on 16 vCPUs (AMD EPYC, Intel Xeon).", "optB88-vdW single point on a slab, with a search for lower electronic states, 2 runs (76 to 79 atoms): 71 to 83 s each on 16 vCPUs (AMD EPYC, Intel Xeon).", "RPBE single point on a slab, with a search for lower electronic states, 2 runs (76 to 79 atoms): 49 to 78 s each on 16 vCPUs (AMD EPYC).", "rev-vdW-DF2 force constants of an adsorbate by finite differences in the DFT code (79 atoms): 327 s on 16 vCPUs (Intel Xeon)."]}